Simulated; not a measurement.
{"formula": "CaV2O6", "space_group": "C2/m", "property": "point defect", "of": {"defect": "O vacancy", "site": ["O", "4i", 0.0902, 0, 0.7284]}, "method": {"name": "r²SCAN supercell at one k-point, searched from several starting structures in PBEsol, corrected for its size, and set against HSE06's band edges", "program": "VASP 6.6.1, with our DFT code for the band edges and the permittivity, our DFT code for the search for higher spins, and pydefect 0.10.1 for the correction", "known_error": "Seven anion vacancies' levels were 0.6 eV from measured ones on average; formation energies were 0.5 eV off for Schottky and Frenkel pairs, nearly all in halides, and a like calculation of neutral oxygen vacancies was 0.8 eV off."}, "notes": ["The remaining notes are on the crystal's structure and ground state.", "In our tests on thirteen oxides of pentavalent V, the gap in r²SCAN was from 13% narrower than the measured one to 30% wider, and more often wider."], "caution": "Some of these results are doubtful; see the notes after them.", "structure": {"cell": {"a": 10.114, "b": 3.636, "c": 7.131, "beta": 103.5}, "sites": [["Ca", "2a", 0, 0, 0], ["V", "4i", 0.2362, 0, 0.6712], ["O", "4i", 0.0902, 0, 0.7284], ["O", "4i", 0.246, 0, 0.3964], ["O", "4i", 0.3601, 0, 0.874]], "relaxed_in": "r²SCAN", "starting_structure": "a calculated one from the Materials Project"}, "values": {"host_band_gap_eV": 4.51, "stable_charges": [2, 1, 0], "further_charges_may_be_stable": true, "transition_levels": [{"charges": "+2/+1", "above_valence_band_eV": null, "below_conduction_band_eV": null}, {"charges": "+1/0", "above_valence_band_eV": null, "below_conduction_band_eV": null}], "formation_energy_with_fermi_level_at_valence_band_top_eV": {"+2": null, "+1": -0.86, "0": null}, "formation_energy_with_fermi_level_in_mid_gap_eV": 1.39, "growth_for_these_energies": {"favours_the_defect": "most", "chemical_potentials_from_elements_at_0_K_eV": {"O": -1.69}, "in_equilibrium_with": ["solid Ca₂V₂O₇ from the Materials Project", "solid V₆O₁₃ from the Materials Project"]}, "opposite_growth": {"chemical_potentials_from_elements_at_0_K_eV": {"O": -1.1}, "in_equilibrium_with": ["O₂ gas at 1000 K and 1 bar"], "adds_to_formation_energy_eV": 0.59}, "unpaired_electrons": {"+2": 0, "+1": 1, "0": null}}, "ground_state": {"method": "r²SCAN", "program": "our DFT code", "energy_above_hull_meV_per_atom": 0, "magnetic_order": "none"}, "notes_on_the_results": {"notes": ["Charges from +2 to 0 were calculated, in a supercell of 54 atoms whose images lie 9.5 Å apart. There, at one mean-value k-point, away from Γ, VASP relaxed seven defect structures with PBEsol, and then, with r²SCAN, the best at each charge that the defect held. A relaxation stops, often at its first step in the second functional, once it is predicted to gain under 4 meV more in the first or 8 meV in the second, and that gain is counted. One that runs out of steps may have up to 50 meV left. The size correction (after Kumagai and Oba) uses a static permittivity of 7.4 to 17.5 by axis. Of three sites it is on the one that is lowest at a charge of +2, by 0.54 and 0.63 eV in PBEsol. Its other charges were started only there, and on another site its levels may differ.", "Aligned by the mean electrostatic potential, HSE06's valence-band top lies 0.72 eV below r²SCAN's, and its conduction-band bottom 0.63 eV above r²SCAN's, whose gap is 3.16 eV with the supercell's settings. Unless it is said below, a deep level stays put while those edges move, so its depth changes by that edge's shift.", "At a charge of +2, its nearest V (at first 1.62 Å away) moves about 0.5 Å outwards. At a charge of +1, with one unpaired electron and 89% of the atoms' spin on one V, its nearest V (at first 1.62 Å away) moves about 0.45 Å outwards. At a charge of 0, with two unpaired electrons and 84% of the atoms' spin on one V, its nearest V (at first 1.62 Å away) moves about 0.25 Å outwards.", "Where a closed shell's last filled and first empty orbitals lay close in energy and were at least partly localised, our DFT code relaxed it in r²SCAN both without spin and as a triplet. For the charge of 0, where they lay 0.21 eV apart, the triplet was then relaxed in VASP too, and there it lies 0.65 eV lower than the closed shell, and so takes its place. No state with opposed spins and no net moment was sought.", "No run was made at a negative charge, since the search stops where PBEsol shows no level of the defect's own for more electrons, so such a state isn't ruled out.", "O₂ is taken as no richer than at 1000 K and 1 bar, and all else is at 0 K. With the Fermi level near enough to the valence-band top its energy is below zero, so it would form until it had pushed the Fermi level back.", "Each charge's spin was chosen in PBEsol, unless a triplet was run as above, and at a k-point that splits degenerate levels, so a higher one may be the true one. In such a compound of V, HSE06's gap may be too wide as well as too narrow, and the levels' depths err with it. The edges' error also passes into the formation energies of charged states, and of those with a shallow or localised carrier.", "At one or more charges, the potentials at the distant atoms, on which the correction for the supercell's size is aligned, disagree among themselves. So that correction is unusually uncertain there, and the values that it's likeliest to spoil aren't given.", "At some charges this defect may have a lower structure than the one that is described here, on this site or another. So the values that this is likeliest to change aren't given, and the others are for the structures that were found.", "The remaining notes are on the crystal's structure and ground state.", "Only estimates put some other structures of this formula higher, so one may still be lower. They rest partly on stored DFT results in our DFT code's r²SCAN and our DFT code's r²SCAN+rVV10, shifted by a fit to the scale of our DFT code's r²SCAN, and partly on a structure that a learned potential relaxed, and DFT didn't."]}, "run_times": {"this_property": ["Our DFT code, r²SCAN single point (9 atoms, 100 k-points): 4 s on 4 vCPUs (AMD EPYC 9R45).", "Our DFT code, HSE06 single point with band energies (9 atoms, 50 k-points, bands at 4 k-points): 35 s on 16 vCPUs (AMD EPYC).", "Our DFT code, r²SCAN single point with band energies (9 atoms, 162 k-points, bands at 4 k-points): 9 s on 4 vCPUs (AMD EPYC).", "Our DFT code, r²SCAN DFPT Γ-point phonons, permittivity and Born charges with their ground state (9 atoms, 100 k-points, 100-point k-mesh for the density and further k-points of its own for the field's response): 62 s on 4 vCPUs (Intel Xeon Platinum 8488C).", "pydefect, finite-size charge corrections, 10 runs: 2 s each on 4 vCPUs (Intel Xeon), summing to 20 s.", "Our DFT code, r²SCAN relaxation of a supercell's atoms, to compare its spins, 2 runs (53 atoms, 1 k-point): 32 s (3 steps) and 2.0 min (spin-polarised, 7 steps) on 4 vCPUs (AMD EPYC).", "Its runs, timed or not, include those on the perfect crystal, and any on an element, but not those behind its hull of competing phases."]}}